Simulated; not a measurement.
{"formula": "DyZn2", "space_group": "Imma", "property": "plasma frequency and Fermi velocity", "method": {"name": "r²SCAN", "program": "Our DFT code and BoltzTraP2 26.3.1", "known_error": "In our tests on 28 metals, its plasma frequencies missed the measured ones by 13% in the median and were mostly too high, most of all in the magnets Fe and FeSn, at 1.7 and 2.6 times the measured."}, "notes": ["BoltzTraP2 interpolated the bands from 712 irreducible k-points. The sums over the Fermi surface are at 300 K, without spin–orbit coupling. The plasma frequency is Drude's, unscreened. All electrons are taken to have one mean free path λ, which isn't calculated. Correlations that make electrons heavier are left out.", "The remaining notes are on the crystal's structure and ground state.", "Dy is calculated as trivalent, with its 4f electrons held in the core, so their moment and levels are left out. Its PAW file is pslibrary's, regenerated with an added f projector that was set by agreement with VASP."], "caution": "The crystal's structure or ground state is in some doubt; see the notes after the results.", "values": {"plasma_frequency_eV": 4.19, "rms_fermi_velocity_1e5_m_per_s": 4.99, "resistivity_times_mean_free_path_1e-16_ohm_m2": 14.8, "lowest_plasma_frequency_eV": 3.79, "highest_plasma_frequency_eV": 4.82, "resistivity_times_mean_free_path_along_best_axis_1e-16_ohm_m2": 12.7, "resistivity_times_mean_free_path_along_worst_axis_1e-16_ohm_m2": 17.1}, "structure": {"cell": {"a": 4.422, "b": 7.06, "c": 7.497}, "sites": [["Dy", "4e", 0, 0.25, 0.0284], ["Zn", "8h", 0, 0.0433, 0.6659]], "relaxed_in": "r²SCAN", "starting_structure": "a calculated one from the Materials Project"}, "ground_state": {"method": "r²SCAN", "program": "our DFT code", "energy_above_hull_meV_per_atom": 0, "magnetic_order_without_4f_moments": "none"}, "notes_on_the_results": {"notes": ["The plasma frequency is 4.82 eV along a, 3.89 along b and 3.79 along c, with a root mean square of 4.19.", "The resistivity times λ is 12.7 × 10⁻¹⁶ Ω m² along a, 15.4 along b and 17.1 along c, with a harmonic mean of 14.8.", "The remaining notes are on the crystal's structure and ground state.", "Learned potentials relaxed some other structures of this formula and put them higher, and DFT didn't calculate them, so one may still be lower."]}, "run_times": {"this_property": ["Our DFT code, r²SCAN single point with band energies (6 atoms, 384 k-points, bands at 120 k-points): 15 s on 4 vCPUs (AMD EPYC).", "Our DFT code, r²SCAN single point with band energies, 4 runs (6 atoms, 384 k-points): from 6 s (bands at 317 k-points) to 11 s (bands at 712 k-points) on 16 vCPUs (AMD EPYC), summing to 31 s.", "BoltzTraP2, band interpolation and Boltzmann transport, 3 runs (6 atoms, 5 bands): from 6 s (120 irreducible k-points) to 8 s (317 irreducible k-points) on 4 vCPUs (Intel Xeon), summing to 21 s.", "Together these used 11 vCPU-minutes."]}}